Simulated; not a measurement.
{"formula": "Ni2Mo3O8", "space_group": "P6_3mc", "property": "piezoelectric response", "method": {"name": "r²SCAN+U (U = 2.4 eV on Ni and 2.7 eV on Mo), from the Berry phases and stresses of strained cells, the Born charges and the vibrations at Γ, at 0 K, with those charges from Berry phases, and with the electronic permittivity in HSE06, in its magnetic order and averaged over that order's domains", "program": "dft", "known_error": "In our tests of r²SCAN on three crystals like wurtzite, d₃₃ was 2 to 20% from the measured one, and a soft crystal's coefficients, or those whose electrons' and atoms' parts largely cancel, can be much further off; none of those tests was on a magnet."}, "notes": ["The coefficients are the independent ones of one structural domain, in Voigt's notation, with x along a and y in the plane of a and b. e is for a held strain, and d for a free crystal.", "The remaining notes are on the crystal's structure and ground state.", "In our tests on oxides of divalent Mn or Ni, the gap in r²SCAN with a U was mostly too narrow, by up to 1.8 eV.", "r²SCAN+U can choose the wrong magnetic order, or give one to a crystal that really has none.", "A U works against bonds between atoms of Mo or W, and favours moments in their place: in our tests with r²SCAN, it removed the pairs of MoO₂'s measured structure, and took the real La₂Mo₂O₇ from 9 to 67 meV per atom above the hull. This crystal has such bonds, so its energy above the hull is probably too high."], "caution": "Some of these results are doubtful; see the notes after them.", "structure": {"cell": {"a": 5.745, "c": 9.937}, "sites": [["Ni", "2b", "1/3", "2/3", 0], ["Ni", "2b", "1/3", "2/3", 0.4379], ["Mo", "6c", 0.1456, 0.8544, 0.7007], ["O", "2a", 0, 0, 0.0584], ["O", "2b", "1/3", "2/3", 0.8027], ["O", "6c", 0.1691, 0.8309, 0.3165], ["O", "6c", 0.4886, 0.5114, 0.5843]], "relaxed_in": "r²SCAN+U (U = 2.4 eV on Ni and 2.7 eV on Mo)", "starting_structure": "a calculated one from the Materials Cloud three-dimensional crystals database, as copied in the data set Massive Atomic Diversity"}, "values": {"largest_longitudinal_e_C_per_m2": 0.54, "largest_longitudinal_d_pC_per_N": 7.4, "largest_shear_d_pC_per_N": 18.7, "size_of_hydrostatic_d_pC_per_N": 1.0, "largest_longitudinal_g_mV_m_per_N": 70.5, "largest_thickness_coupling_k2_percent": 1.2, "largest_shear_thickness_coupling_k2_percent": 8.1, "largest_clamped_film_e31f_C_per_m2": 0.82, "largest_harvesting_figure_GPa": 6.0, "e_C_per_m2": {"e15": 0.55, "e31": 0.21, "e33": 0.18}, "d_pC_per_N": {"d15": 18.7, "d31": 0.3, "d33": 0.4}, "elastic_constants_GPa": {"C11": 365, "C12": 143, "C13": 120, "C33": 262, "C44": 29.1}}, "ground_state": {"method": "r²SCAN+U", "program": "dft", "energy_above_hull_meV_per_atom": 127, "magnetic_order": "antiferromagnetic"}, "notes_on_the_results": {"notes": ["Perturbation theory here doesn't take r²SCAN with spin, so the electronic permittivity, on which k² and g rest in part, is HSE06's. The field's k-mesh was a little too coarse. So HSE06's response is corrected by half of the change that PBEsol+U shows from that mesh to a converged one, since HSE06's electronic permittivity changed by about that share in our tests. Uncorrected, the mean electronic permittivity is 5.92. In our tests HSE06's electronic permittivity was 5% below the measured one in MnO, and 7 to 25% below PBEsol+U's in four oxides.", "The longitudinal e is largest in size along any direction 52° from c, at +0.54 C/m². Of that, +0.16 comes from the electrons with the atoms held, and +0.38 from the atoms' shifts, to which the vibration at 454 cm⁻¹ (99% O, by kinetic energy) gives +0.33.", "A plate's most nearly longitudinal thickness vibration has a coupling k² of up to 1.2%, with the plate's normal along any direction 43° from c. Along it, the static permittivity with the cell held is 10.3, and the stiffness against stretching is 242 GPa. A shear thickness vibration's k² is up to 8.1%, with the normal along any direction normal to c. Its motion is along (x, y, z) = (0.00, 0.00, 1.00) if the normal lies along x, with an e of 0.54 C/m² in size and a stiffness at zero field of 29.1 GPa. The static permittivity along that normal is 13.1.", "In a film that its substrate holds in the plane, the transverse coefficient e₃₁,f, which is the charge on its faces for a stretch in the plane, is up to 0.82 C/m² in size, with the film's normal along any direction 67° from c. With that normal, e₃₁,f is −0.82 C/m² for a stretch along (x, y, z) = (−0.39, 0.00, 0.92) if the normal lies between x and z, against −0.22 for one across that. Of the −0.82, −0.25 comes from the electrons with the atoms held, and −0.57 from the atoms' shifts, to which the vibration at 454 cm⁻¹ (99% O, by kinetic energy) gives −0.67. The harvesting figure e₃₁,f²/ε is up to 6.0 GPa, with the normal along any direction 65° from c, where e₃₁,f is 0.81 C/m² in size and the film's relative permittivity is 12.6.", "In size, the largest longitudinal d is 7.4 pC/N, along any direction 54° from c. The largest voltage coefficient g of a plate with electrodes on its faces, which is d over the free crystal's permittivity, both along its normal, is 70.5 mV m/N, along any direction 49° from c. The largest shear coefficient of any cut is 18.7 pC/N in size, with the field along any direction normal to c, and the shear in a plane that contains the field. The hydrostatic coefficient, which is the polarisation that an equal pressure on all sides gives, is 1.0 pC/N in size. For a field along the polar axis, in whichever sense gives the larger result, the least of the three principal strain coefficients is 0.3 pC/N. That is no further from zero than its error of 0.8 pC/N, so its sign isn't settled.", "For comparison, the crystal was relaxed again and calculated wholly in PBEsol, with a U of 4.38 eV on Mo and 6.2 eV on Ni. Its volume there is 0.3% smaller. That gives a largest longitudinal e of 0.54 C/m² and d of 9.7 pC/N. That relaxation, and any run in PBEsol with phonons or Berry phases, count in this record's times, but not in its values."]}, "run_times": {"this_property": ["r²SCAN+U finite-difference Γ-point phonons with their ground state (52 atoms, 24 k-points, spin-polarised): 4.3 h on 16 vCPUs (AMD EPYC).", "r²SCAN+U single point with Berry-phase polarisation, 54 runs (52 atoms, 45 k-points, spin-polarised): 8.0 to 19 min each on 16 vCPUs (AMD EPYC), summing to 11 h.", "HSE06 single point (52 atoms, 12 k-points, spin-polarised): 38 min on 16 vCPUs (AMD EPYC).", "HSE06 DFPT permittivity and Born charges with their ground state (52 atoms, 12 k-points, spin-polarised): 3.2 h on 32 vCPUs (AMD EPYC).", "PBEsol+U single point (52 atoms, 16 k-points, spin-polarised): 3.1 min on 4 vCPUs (AMD EPYC).", "PBEsol+U single point, 2 runs (52 atoms, 72 k-points, spin-polarised): 2.7 to 5.3 min each on 16 vCPUs (AMD EPYC).", "PBEsol+U single point with band energies, 6 runs (52 atoms, 72 k-points, spin-polarised): from 3.7 min (bands at 29 k-points) to 10 min (bands at 55 k-points) on 16 vCPUs (AMD EPYC), summing to 42 min.", "PBEsol+U DFPT permittivity and Born charges with their ground state (52 atoms, 12 k-points, spin-polarised): 24 min on 16 vCPUs (AMD EPYC).", "PBEsol+U DFPT permittivity and Born charges with their ground state (52 atoms, 24 k-points, 96-point k-mesh for the field's response in a reduced basis, spin-polarised): 15 min on 32 vCPUs (AMD EPYC).", "PBEsol+U relaxation (52 atoms, 16 k-points, spin-polarised, 6 steps): 3.2 min on 16 vCPUs (AMD EPYC).", "PBEsol+U DFPT Γ-point phonons, permittivity and Born charges with their ground state (52 atoms, 24 k-points, 96-point k-mesh for the field's response in a reduced basis, spin-polarised): 3.7 h on 32 vCPUs (AMD EPYC).", "PBEsol+U single point with Berry-phase polarisation, 7 runs (52 atoms, 45 k-points, spin-polarised): 8.4 to 12 min each on 16 vCPUs (AMD EPYC), summing to 68 min.", "Together these used 528 vCPU-hours."]}}